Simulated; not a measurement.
{"formula": "ScZrPd2", "space_group": "Fm-3m", "property": "orbital make-up of the electronic states", "method": {"name": "r²SCAN, with Löwdin's projections of the states", "program": "our DFT code", "known_error": "In our tests on 61 crystals, our DFT code and VASP agreed within 0.05 eV on a centre and 1 point on a share nine times in ten, but another choice of orbitals often changes a share by 10 to 60% of itself, and typically moves a centre by 0.1 eV, or by 0.3 for an early metal's d and 0.7 for a metal's p."}, "notes": ["Our DFT code projects the states on free atoms' orbitals, made orthogonal by Löwdin's method, and our own script averages over energy, so counts and shares are approximate.", "A shell's centre is the mean energy of the middle 80% of its filled states, over all its element's atoms, and its marks are the means around their 10% and 90% points. Its count includes its share of the bonds, so a formally empty shell has one too.", "Energies are from the Fermi level, and states are counted down to −12 eV, or −17 for Sc 3d and Zr 4d. A shell may have gaps between its marks, so its centre is a mean and needn't be a level. Weight in a distant band can pull a mark far out, and the centre too.", "Densities of states are of both spins, and are converged to about 5%, except beside narrow peaks and in dips. Those at the Fermi level are averaged over about 0.1 eV, so beside a steep edge they take in its tail.", "The rest of the states lies in shells that aren't named, such as most elements' outer s, or in no orbital, as between the atoms. Most metals' empty p shells aren't projected on, so their neighbours' counts and shares take in part of that weight.", "The d shell of Sc is wide enough to take in part of the neighbours' states, so its weight in the filled states and at the Fermi level can be too high."], "structure": {"cell": {"a": 6.638}, "sites": [["Sc", "4a", 0, 0, 0], ["Zr", "4b", 0.5, 0.5, 0.5], ["Pd", "8c", 0.25, 0.25, 0.25]], "relaxed_in": "r²SCAN", "starting_structure": "a calculated one from the Alexandria database"}, "values": {"filled_shells": {"Sc 3d": {"electrons_per_atom": 1.7, "centre_eV": -2.53, "lower_mark_eV": -4.7, "upper_mark_eV": -0.3}, "Zr 4d": {"electrons_per_atom": 3.0, "centre_eV": -2.5, "lower_mark_eV": -4.8, "upper_mark_eV": -0.2}, "Pd 4d": {"electrons_per_atom": 9.2, "centre_eV": -3.84, "lower_mark_eV": -4.8, "upper_mark_eV": -2.5}}, "states_at_the_fermi_level_per_eV_per_atom": 0.81, "mean_states_per_eV_per_atom_in_ranges_from_the_fermi_level": {"−1.5 to 0 eV": 0.57, "−0.3 to 0 eV": 0.72, "0 to 0.3 eV": 1.02, "0 to 1.5 eV": 1.21}, "shares_at_the_fermi_level_percent": {"Zr 4d": 41, "Sc 3d": 24, "Pd 4d": 16, "the rest": 19}, "states_at_the_fermi_level_per_eV_per_atom_of_its_element": {"Sc 3d": 0.79, "Zr 4d": 1.33, "Pd 4d": 0.25}}, "ground_state": {"method": "r²SCAN", "program": "our DFT code", "energy_above_hull_meV_per_atom": 56, "magnetic_order": "none"}, "notes_on_the_results": {"notes": ["Within 1.5 eV of the Fermi level the density of states, per eV and atom and averaged over about 0.1 eV, is highest (1.60) at +0.90 eV. Within 1.5 eV of the Fermi level it is lowest (0.39) at −1.35 eV."]}, "run_times": {"this_property": ["Our DFT code, r²SCAN single point with density of states (4 atoms, 9×9×9 k-mesh, 17×17×17 k-mesh for the density of states): 12 s on 4 vCPUs (Intel Xeon)."]}}